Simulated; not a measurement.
{"reaction": "Ga(acnac) → Ga + acnac", "what": "Loss of acnac from (4-methylamino-3-penten-2-onato)gallium as a radical, in the gas", "ligands": {"acnac": "4-methylamino-3-penten-2-onato"}, "about": "Each species is calculated as one uncharged molecule in vacuum, in its lowest form found, whatever its form in a real solid, liquid or vapour. Molecules are chosen to fill series, and some have never been made.", "series": ["Loss of acnac from M(acnac) as a radical, in the gas", "Loss of X from GaX as a radical, in the gas"], "method": {"program": "The DFT code, in Gaussian basis sets, with all electrons and scalar relativity (X2C).", "structures": "Shapes, conformers and spins were searched with the learned potential OrbMol-v2. The lowest few of each spin were then relaxed in PBE0-D3(BJ), which also gave the harmonic vibrations. That used x2c-TZVPPall on C and H, and the energies' basis on other atoms.", "energies": "Single points on those structures, each with a search for lower electronic states, in x2c-TZVPPall (quadruple zeta from K on) with added diffuse functions, and with no counterpoise correction. Open shells are unrestricted, and so is a singlet where that lowers it. Each species has the spin that is lowest in ωB97M-V, which is the main method. ωB97M(2) is a double hybrid.", "CCSD(T)": "On restricted Hartree–Fock orbitals, in x2c-TZVPPall, plus MP2's change on going to x2c-QZVPPall with added diffuse functions. Hf to Hg instead have cc-pwCVTZ-PP and cc-pwCVQZ-PP, with core potentials. The valence is correlated, with any shells just under it, and the rest is frozen. It isn't extrapolated to a complete basis.", "thermal_terms": "An ideal gas at 1 bar, of rigid rotors with PBE0-D3(BJ)'s unscaled harmonic vibrations. The entropy of modes under about 100 cm⁻¹ is damped by Grimme's formula. Only one conformer counts, so entropies and free energies of floppy molecules are rough. All the methods share these terms, and the spin–orbit shift.", "charges_and_bond_orders": "Intrinsic charges and spin populations come from the DFT code's own form of intrinsic atomic orbitals, and bond orders are Wiberg–Mayer indices in similar orbitals.", "spin_orbit_coupling": "Only degenerate radicals' first-order lowering is counted, from their PBE0 orbitals, or for a free atom from the DFT code's built-in PBE atom."}, "check_against_measurements": "This reaction counts as unchecked, as the check had too few cases like it. On 36 measured main-group bond enthalpies (nearly all to H, halogens or alkyls, and none of them to Ga or In), ωB97M-V is off by a mean of 10 kJ/mol (3.1%), and passes the marks that were set beforehand.", "check_of_the_search": "Of 139 random reactions that were searched again, with 2.5 times the effort and other random starts, 0 of 263 species and 2 of 32 saddles came out over 4 kJ/mol lower. The largest fall in a barrier was 41 kJ/mol (13%). The reaction enthalpies moved by a mean of 0.1 kJ/mol (0.04%). That leaves out 1 whose repeat hadn't ended.", "products_less_reactants": {"enthalpy_at_298_K_kJ_per_mol": {"ωB97M-V": 393.6, "PBE0-D3(BJ)": 390.5, "r²SCAN-D4": 395.7, "ωB97M(2)": 405.5, "CCSD(T)": 397.6}, "agreement": "The 5 values agree on its sign. They span 15 kJ/mol, or 4% of ωB97M-V's.", "its_parts_kJ_per_mol": {"ωB97M-V electronic energy": 407.1, "spin–orbit shift": -7.1, "PBE0-D3(BJ) zero-point energy": -10.3, "heating to 298 K": 4.0}, "PBE0-D3(BJ)_entropy_at_298_K_J_per_mol_K": 149, "ωB97M-V_Gibbs_energy_at_1_bar_kJ_per_mol": {"298 K": 349, "500 K": 320, "700 K": 290}, "D3(BJ)_dispersion's_part_of_PBE0's_value_kJ_per_mol": 10.5}, "the_broken_bond_in_PBE0-D3(BJ)": {"ligand": "acnac", "binds": "by 2 of its 2 possible donor atoms", "distances_Å": {"Ga–N": 2.095, "Ga–O": 1.982}, "sum_of_those_bonds'_orders": 1.15, "ligand's_intrinsic_charge_e": -0.32, "ligand's_Bader_charge_e": -0.67, "electronic_energy_to_part_the_unrelaxed_fragments_kJ_per_mol": 458, "their_relaxation_afterwards_kJ_per_mol": {"the rest": 0, "the ligand": -56}}, "ceilings_on_the_rate": {"method": "A rough ceiling, as no path was searched: the equilibrium constant, times the rate at which the two products would rejoin if every collision of hard spheres 5 Å across did so, and at most kT/h. A barrier to rejoining, a change of spin or the need to line up makes the real rate lower, perhaps by powers of ten. It's the forward rate alone, in the high-pressure limit, so a small molecule at a reactor's pressure can be far slower, and a surface far faster. The rates aren't checked against measurements, and an error of 10 kJ/mol changes one 8-fold at 300 °C. The methods share their entropies, whose error can be tenfold too, and isn't in the spread.", "200 °C": {"log10_of_the_rate_per_s": {"ωB97M-V": -26.0, "PBE0-D3(BJ)": -25.6, "r²SCAN-D4": -26.2, "ωB97M(2)": -27.3, "CCSD(T)": -26.4}, "spread_across_methods_in_powers_of_ten": 1.7, "in_ωB97M-V": {"set_by": "the products' parting", "ΔH_kJ_per_mol": 395, "log10_of_the_prefactor_of_exp(−ΔH/RT)_per_s": 17.6}}, "300 °C": {"log10_of_the_rate_per_s": {"ωB97M-V": -18.4, "PBE0-D3(BJ)": -18.2, "r²SCAN-D4": -18.6, "ωB97M(2)": -19.5, "CCSD(T)": -18.8}, "spread_across_methods_in_powers_of_ten": 1.4, "in_ωB97M-V": {"set_by": "the products' parting", "ΔH_kJ_per_mol": 396, "log10_of_the_prefactor_of_exp(−ΔH/RT)_per_s": 17.6}}, "400 °C": {"log10_of_the_rate_per_s": {"ωB97M-V": -13.1, "PBE0-D3(BJ)": -12.9, "r²SCAN-D4": -13.3, "ωB97M(2)": -14.1, "CCSD(T)": -13.4}, "spread_across_methods_in_powers_of_ten": 1.2, "in_ωB97M-V": {"set_by": "the products' parting", "ΔH_kJ_per_mol": 396, "log10_of_the_prefactor_of_exp(−ΔH/RT)_per_s": 17.6}}}, "species": [{"species": "Ga(acnac)", "name": "(4-methylamino-3-penten-2-onato)gallium", "formula": "C6H10GaNO", "spin": "singlet", "spins_tried": ["singlet", "triplet"], "starts_relaxed": {"by the learned potential": 30, "by DFT, until clearly higher": 2}, "in_PBE0-D3(BJ)": {"bonds_to_the_centre": [{"ligand": "acnac", "count": 1, "binds": "by 2 of its 2 possible donor atoms", "distances_Å": {"Ga–N": 2.095, "Ga–O": 1.982}, "sum_of_those_bonds'_orders": 1.15, "ligand's_intrinsic_charge_e": -0.32}], "angles_degrees": {"N–Ga–O": [87]}, "centre's_charge_e": {"intrinsic": 0.32, "Bader": 0.67}, "dipole_moment_D": 3.74, "highest_filled_level_eV": -5.93, "orbital_gap_eV": 4.85, "zero_point_energy_kJ_per_mol": 401.5, "entropy_at_298_K_J_per_mol_K": 424, "strongest_harmonic_infrared_bands_[cm⁻¹,km/mol]": [[1427, 142], [1457, 80], [1475, 75], [1582, 506], [1644, 350]], "atoms_Å": "Ga 0.000 0.000 0.000; C 2.566 1.050 -3.493; C 2.075 0.888 -2.085; N 0.905 0.339 -1.859; C 0.103 -0.103 -2.980; C 2.926 1.348 -1.057; C 2.668 1.293 0.300; C 3.676 1.827 1.271; O 1.607 0.811 0.829; H 1.872 1.661 -4.076; H 2.629 0.081 -3.994; H 3.547 1.518 -3.517; H 0.603 -0.876 -3.572; H -0.827 -0.528 -2.598; H -0.160 0.718 -3.654; H 3.866 1.782 -1.363; H 3.971 1.029 1.956; H 4.561 2.226 0.778; H 3.213 2.610 1.875"}}, {"species": "Ga", "name": "gallium atom", "formula": "Ga", "spin": "doublet", "⟨S²⟩_in_ωB97M-V": 0.753, "spins_tried": ["doublet", "quartet"], "in_PBE0-D3(BJ)": {"centre's_intrinsic_spin_population": 1.0, "dipole_moment_D": 0.0, "highest_filled_level_eV": -3.76, "orbital_gap_eV": 1.87, "zero_point_energy_kJ_per_mol": 0.0, "entropy_at_298_K_J_per_mol_K": 169, "atoms_Å": "Ga 0.000 0.000 0.000"}}, {"species": "acnac", "name": "the neutral radical of the 4-methylamino-3-penten-2-onato ligand", "formula": "C6H10NO", "smiles": "C[N]C(C)=CC(C)=O", "spin": "doublet", "⟨S²⟩_in_ωB97M-V": 0.788}], "run_times": ["search over shapes, conformers and spins, with the learned potential OrbMol-v2, 2 runs (18 to 19 atoms): 53 to 82 s each on 4 vCPUs (AMD EPYC, Intel Xeon).", "PBE0-D3(BJ) relaxations and vibrations, in the DFT code, 2 runs (18 to 19 atoms): 93 to 270 s each on 8 vCPUs (AMD EPYC, Intel Xeon).", "single points in four functionals, with PBE0's charges and bond orders, in the DFT code, 2 runs (18 to 19 atoms): 47 to 152 s each on 8 vCPUs (AMD EPYC).", "PBE0-D3(BJ) relaxations and vibrations, in the DFT code (1 atoms): 8 s on 4 vCPUs (AMD EPYC).", "single points in four functionals, with PBE0's charges and bond orders, in the DFT code (1 atoms): 12 s on 4 vCPUs (AMD EPYC).", "CCSD(T) in a triple-zeta basis, and MP2 in a quadruple-zeta one, in the DFT code (19 atoms): 614 s on 16 vCPUs (AMD EPYC).", "CCSD(T) in a triple-zeta basis, and MP2 in a quadruple-zeta one, in the DFT code (1 atoms): 7 s on 4 vCPUs (AMD EPYC).", "CCSD(T) in a triple-zeta basis, and MP2 in a quadruple-zeta one, in the DFT code, in which at least one calculation stopped for want of memory (18 atoms): 170 s on 16 vCPUs (AMD EPYC).", "CCSD(T) in a triple-zeta basis, and MP2 in a quadruple-zeta one, in the DFT code (18 atoms): 730 s on 32 vCPUs (AMD EPYC).", "PBE0-D3(BJ) single points of the two unrelaxed fragments, in the DFT code (18 atoms): 23 s on 4 vCPUs (AMD EPYC)."]}